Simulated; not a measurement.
{"formula": "Y2O3", "space_group": "C2/m", "property": "point defect", "of": {"defect": "S on O's site", "site": ["O", "2a", 0, 0, 0]}, "method": {"name": "r²SCAN supercell at one k-point, searched from several starting structures in PBEsol, corrected for its size, and set against HSE06's band edges", "program": "VASP 6.6.1, with our DFT code for the band edges and the permittivity, and pydefect 0.10.1 for the correction", "known_error": "This sort of defect wasn't checked systematically, but donors' levels deeper than 0.1 eV were 0.4 eV from measured ones on average, and anion vacancies' 0.6 eV; formation energies were 0.5 eV off for Schottky and Frenkel pairs, nearly all in halides, and a like calculation of neutral oxygen vacancies was 0.8 eV off."}, "notes": ["The remaining notes are on the crystal's structure and ground state.", "A real form can lie above another if it is made at high pressure or temperature. DFT can also misrank two forms, as r²SCAN puts rutile above anatase, and hcp Co above bcc.", "The gap in r²SCAN is typically 20 to 30% too narrow, by our tests."], "caution": "Some of these results are doubtful; see the notes after them.", "structure": {"cell": {"a": 13.947, "b": 3.489, "c": 8.613, "beta": 100.2}, "sites": [["Y", "4i", 0.1353, 0, 0.4875], ["Y", "4i", 0.1906, 0, 0.137], ["Y", "4i", 0.4671, 0, 0.1866], ["O", "2a", 0, 0, 0], ["O", "4i", 0.0291, 0, 0.6569], ["O", "4i", 0.2934, 0, 0.3767], ["O", "4i", 0.3254, 0, 0.0302], ["O", "4i", 0.3724, 0, 0.7177]], "relaxed_in": "r²SCAN", "starting_structure": "a calculated one from the Materials Project"}, "values": {"host_band_gap_eV": 5.61, "stable_charges": [4, 0, -1, -2], "further_charges_may_be_stable": true, "transition_levels": [{"charges": "+4/0", "above_valence_band_eV": 0.95, "below_conduction_band_eV": 4.66}, {"charges": "0/-1", "above_valence_band_eV": 5.35, "below_conduction_band_eV": 0.26}, {"charges": "-1/-2", "above_valence_band_eV": 5.44, "below_conduction_band_eV": 0.17}], "formation_energy_with_fermi_level_at_valence_band_top_eV": {"+4": -2.55, "+3": -1.0, "+2": -0.48, "+1": 0.36, "0": 1.24, "-1": 6.58, "-2": 12.02}, "formation_energy_with_fermi_level_in_mid_gap_eV": 1.24, "growth_for_these_energies": {"favours_the_defect": "most", "chemical_potentials_from_elements_at_0_K_eV": {"S": -0.64, "O": -2.25}, "in_equilibrium_with": ["solid Y₂O₂S from the Materials Project"]}, "unpaired_electrons": {"+4": 0, "0": 0, "-1": 1, "-2": 0}, "capture_of_a_carrier": {"charge_before": 1, "captures": "electron", "zero_phonon_line_eV": 4.73, "relaxation_energy_eV": 0.58, "mean_phonon_energy_meV": 49, "huang_rhys_factor": 11.8, "classical_barrier_to_nonradiative_capture_eV": 7.36, "emission_peak_if_radiative_eV": 4.15, "emission_width_at_300_K_eV": 0.46}}, "ground_state": {"method": "r²SCAN", "program": "our DFT code", "energy_above_hull_meV_per_atom": 34, "magnetic_order": "none"}, "notes_on_the_results": {"notes": ["Charges from +4 to −2 were calculated, in a supercell of 75 atoms whose images lie 10.2 Å apart. There, at one mean-value k-point, away from Γ, VASP relaxed 28 defect structures with PBEsol, and then, with r²SCAN, the best at each charge that the defect held. A relaxation stops, often at its first step in the second functional, once it is predicted to gain under 4 meV more in the first or 8 meV in the second, and that gain is counted. One that runs out of steps may have up to 50 meV left. The size correction (after Kumagai and Oba) uses a static permittivity of 17 to 26 by axis. Of three sites it is on the one that is lowest at a charge of 0, by 1.17 and 1.97 eV in PBEsol. Its other charges were started only there, and on another site its levels may differ. Of the five sites that O has, only three were calculated.", "Aligned by the mean electrostatic potential, HSE06's valence-band top lies 0.74 eV below r²SCAN's, and its conduction-band bottom 0.27 eV above r²SCAN's, whose gap is 4.59 eV with the supercell's settings. Unless it is said below, a deep level stays put while those edges move, so its depth changes by that edge's shift.", "The level (+4/0) takes more than one electron at once (negative U), and there the charge +3 lies 0.61 eV higher, +2 lies 0.18 eV higher and +1 lies 0.07 eV higher.", "At a charge of 0, it has 6 Y at 2.68 to 2.73 Å and 8 O at 3.05 to 3.27 Å, where O had 6 Y at 2.47 to 2.71 Å and 8 O at 3.04 to 3.25 Å. At a charge of −1, with one unpaired electron and 59% of the atoms' spin on five Y, it has 6 Y at 2.67 to 2.74 Å and 6 O at 3.04 to 3.12 Å, where O had 6 Y at 2.47 to 2.71 Å and 6 O at 3.05 Å. At a charge of −2, it has 6 Y at 2.67 to 2.75 Å and 8 O at 3.04 to 3.25 Å, where O had 6 Y at 2.47 to 2.71 Å and 8 O at 3.04 to 3.25 Å. At a charge of +4, it has 2 O at 1.60 Å and 2 Y at 2.55 to 2.66 Å, where O had 6 Y at 2.47 to 2.71 Å (of which 4 Y are now 2.96 to 4.40 Å away), and lies 1.7 Å off the site, and one Y atom has moved 1.0 Å away from the defect's site.", "At a charge of +2 it or the atoms near it can rearrange, but the best such structure that was found misses being stable by 0.18 eV where it comes nearest: it has 1 O at 1.74 Å and 2 Y at 2.67 to 2.71 Å, where O had 6 Y at 2.47 to 2.71 Å (of which 4 Y are now 2.70 to 3.05 Å away), and lies 0.4 Å off the site, and one O atom has moved 0.9 Å towards the defect's site.", "At a charge of +1 the defect can capture an electron from the conduction-band bottom, which frees 4.73 eV. The atoms then move, by 2.0 amu^½ Å in mass-weighted distance, and give 0.58 eV to phonons, so the emission peaks at 4.15 eV. Of that relaxation, 0.34 eV is the correction for the cell's size, mostly for the ions' polarisation beyond it. The motion and its forces are only those within the cell. By the forces that set off that motion, the phonons' mean energy is 49 meV, and so the Huang–Rhys factor is 12. That makes the band 0.40 eV wide at half its height in the cold, and 0.46 eV at 300 K. The two states' parabolas cross 7.4 eV up, which is the classical barrier to capture without light. Any error in HSE06's gap passes into these energies. This capture is at the level (+1/0), 0.88 eV above the valence-band top and 4.73 eV below the conduction-band bottom. That isn't among the levels above, since the state at a charge of +1 misses being stable by 0.07 eV where it comes nearest. In that state, with one unpaired electron, it has 6 Y at 2.71 to 2.80 Å and 10 O at 3.01 to 3.29 Å, where O had 6 Y at 2.47 to 2.71 Å and 10 O at 3.04 to 3.25 Å. Stiff modes rule the phonons' mean energy, so the Huang–Rhys factor is a lower bound. In our tests in GaN, this method's emission peaks were 0.15 to 0.9 eV too low.", "That near the conduction-band bottom, and at so high a charge, (−1/−2) may not lie in the gap at all, given the error of the correction for the cell's size.", "O₂ is taken as no richer than at 1000 K and 1 bar, and all else is at 0 K. With the Fermi level less than 0.64 eV above the valence-band top its energy is below zero, so it would form until it had pushed the Fermi level back.", "The size correction reaches 2.0 eV, so the energy at a charge of +4 is less sure. The level (0/−1) lies inside r²SCAN's own conduction band, and would leave the gap if it moved with that edge to HSE06's. The level (−1/−2) lies inside r²SCAN's own conduction band, and would leave the gap if it moved with that edge to HSE06's. The charge −1 is stable by only 0.05 eV, which is within this method's error, so it may not be stable at all. No charge more positive than +4 was calculated, though it may reach one, so a level may be missing, and the formation energy too high. An electron that might trap itself beside it wasn't sought. Only the nearest neighbours are listed, so longer bonds may be left out. HSE06 often makes so wide a gap too narrow, by a few tenths of an eV or, in the widest, by over 2 eV, so levels may lie further from one edge or both than is given, and one just inside the true gap may be missed. The edges' error also passes into the formation energies of charged states, and of those with a shallow or localised carrier.", "The remaining notes are on the crystal's structure and ground state.", "The crystal lies 34 meV per atom above another structure of this formula, a measured one (COD 1513300) in space group Ia-3."]}, "run_times": {"this_property": ["Our DFT code, r²SCAN single point (15 atoms, 60 k-points): 8 s on 4 vCPUs (AMD EPYC).", "Our DFT code, HSE06 single point with band energies (15 atoms, 36 k-points, bands at 3 k-points): 51 s on 16 vCPUs (AMD EPYC).", "Our DFT code, r²SCAN single point with band energies (15 atoms, 108 k-points, bands at 4 k-points): 9 s on 4 vCPUs (AMD EPYC).", "Our DFT code, r²SCAN DFPT Γ-point phonons, permittivity and Born charges with their ground state (15 atoms, 60 k-points, further k-points of its own for the field's response): 31 s on 16 vCPUs (Intel Xeon).", "pydefect, finite-size charge corrections, 37 runs: 2 to 8 s each on 4 vCPUs, summing to 96 s.", "Its runs, timed or not, include those on the perfect crystal, and any on an element, but not those behind its hull of competing phases."]}}